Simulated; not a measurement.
{"material": "amorphous Zr₅₅Ta₂₅Si₂₀", "nominal_atomic_percent": {"Si": 20.0, "Ta": 25.0, "Zr": 55.0}, "how_its_cells_were_made": "The learned potential PET-MAD-S 1.6 cooled 6 melts of about 100 atoms (starting temperature 2700 to 3000 K) at 30 to 33 K/ps, with its pressure corrected to DFT's, to 45% of their starting temperature, and then to 300 K in a few ps. VASP, in r²SCAN at one k-point, without spin, then relaxed each glass's atoms and volume at 0 K. So fast a quench leaves more disorder than a real glass has, and the composition may really crystallise or unmix.", "cell": "Number 2 of 6. One cell's values scatter about the glass's.", "atoms_in_the_cell": {"Si": 20, "Ta": 26, "Zr": 56}, "structure": {"method": "A learned potential's quench, relaxed in r²SCAN by VASP.", "cubic_cell_side_angstrom": 12.694, "positions_angstrom": {"Si": [[10.52, 9.93, 9.78], [1.08, 0.23, 3.38], [3.8, 5.11, 2.57], [9.92, 5.34, 6.7], [6.39, 6.15, 5.25], [8.51, 9.88, 12.48], [6.98, 5.42, 0.25], [5.91, 2.8, 7.22], [2.77, 4.94, 6.94], [0.13, 5.2, 2.06], [12.6, 0.63, 7.61], [7.09, 12.09, 9.32], [7.52, 4.25, 2.41], [0.77, 7.21, 4.74], [6.67, 0.91, 0.13], [4.53, 8.88, 3.44], [7.21, 6.74, 9.57], [7.13, 11.58, 3.91], [0.31, 11.58, 1.34], [5.58, 10.38, 8.04]], "Ta": [[2.16, 9.38, 10.56], [12.63, 1.81, 5.16], [2.53, 7.52, 7.45], [2.5, 11.46, 12.34], [4.38, 11.05, 10.24], [0.16, 9.22, 6.46], [11.17, 12.6, 3.24], [11.3, 11.83, 5.95], [6.78, 7.88, 12.11], [2.17, 3.98, 1.12], [6.54, 9.8, 1.86], [2.62, 9.14, 5.16], [0.85, 9.18, 0.49], [0.04, 2.59, 2.55], [6.28, 11.09, 12.05], [3.76, 6.45, 4.88], [10.07, 12.23, 8.42], [2.93, 10.2, 7.9], [0.05, 10.9, 8.47], [10.8, 7.59, 5.47], [8.01, 1.32, 7.66], [10.19, 9.63, 7.19], [5.58, 4.97, 10.7], [9.06, 0.56, 5.06], [10.76, 10.34, 1.21], [4.77, 10.95, 5.33]], "Zr": [[5.83, 0.94, 5.19], [3.21, 2.28, 6.18], [2.17, 0.06, 9.37], [9.78, 2.24, 10.04], [10.63, 2.61, 7.15], [7.16, 8.74, 4.48], [1.53, 1.22, 0.58], [8.19, 4.3, 8.71], [5.21, 3.4, 0.83], [9.9, 2.62, 3.05], [5.36, 5.46, 7.69], [0.07, 8.11, 9.36], [0.14, 9.92, 3.62], [3.25, 1.82, 3.22], [9.11, 5.65, 11.3], [12.69, 5.87, 7.11], [5.14, 8.32, 6.51], [9.09, 12.27, 11.24], [10.02, 7.14, 8.88], [12.31, 11.2, 11.39], [7.1, 1.66, 2.84], [3.94, 6.24, 12.55], [8.37, 2.97, 12.69], [2.04, 3.69, 11.14], [8.83, 6.07, 4.04], [9.74, 10.06, 4.05], [4.84, 0.29, 7.94], [2.24, 7.35, 2.41], [11.49, 4.78, 4.48], [1.76, 4.41, 4.36], [5.91, 6.71, 2.4], [2.57, 5.94, 9.6], [10.98, 0.88, 0.46], [4.08, 9.17, 0.32], [0.66, 6.35, 12.3], [7.7, 11.16, 6.62], [6.52, 1.99, 10.24], [8.05, 7.41, 6.99], [10.69, 8.2, 11.96], [8.03, 3.53, 5.6], [5.06, 12.32, 1.87], [2.76, 10.85, 2.67], [11.95, 3.49, 12.5], [11.77, 4.78, 9.8], [11.57, 7.6, 2.35], [3.86, 3.11, 9.07], [5.32, 3.88, 4.34], [10.11, 5.18, 1.39], [7.82, 9.49, 9.65], [4.84, 8.11, 9.8], [12.54, 1.37, 10.34], [8.73, 7.99, 1.7], [8.55, 12.1, 1.6], [1.0, 3.07, 7.87], [1.81, 12.02, 5.87], [4.12, 1.08, 11.7]]}}, "density": {"method": "The volume that VASP's r²SCAN gave after the learned potential's quench.", "known_error": "Against 31 measured amorphous metals it was 3% high on average, and its root-mean-square error in a change was 9%.", "g_per_cm3": 8.42}, "resistivity": {"method": "Calculated by the Kubo–Greenwood formula, in r²SCAN without spin, by our plane-wave PAW DFT code, at 500 eV on a shifted 3×3×3 mesh. The formula's delta function is broadened to a half-width of 0.1 eV at 1/e of its height. The conductivity is averaged over the axes. The structure is VASP's relaxed one, with no thermal motion, so the temperature enters only by the Fermi function. Spin–orbit coupling, localisation beyond the cell, and a real sample's impurities, voids and surfaces are left out.", "known_error": "It narrowly missed our bar on 93 measured amorphous metals with under 40% of Mn, Fe and Co. It was about 10% low on average, and the root-mean-square error of the logarithm was 26% (32% among films), against 53% for one constant. By a split made afterwards, the 71 that are based on transition metals give 21% against 28%, with 83% of clearly different pairs in the right order, where our bar is 85%. All ten that measure over 300 µΩ cm came out at 0.4 to 0.7 of that. Only one of the 93 held nitrogen, and none was a boride or phosphide of an early transition metal.", "at_300_k_microohm_cm": 174.0, "at_other_broadenings_microohm_cm": {"0.05 eV": 181.0, "0.2 eV": 171.0, "0.4 eV": 163.0}, "notes_on_the_results": {"cautions": ["Among the checked alloys that were calculated at 100 to 200 µΩ cm, one constant did as well as this method (22%), so a small difference from another such alloy may not be real."]}}, "density_of_states": {"method": "Our sums over the same levels, in r²SCAN without spin, by our plane-wave PAW DFT code, each broadened by exp(−x²/s²) with s = 0.15 eV, and counting both spins.", "known_error": "It wasn't checked against measurements. A measured Sommerfeld coefficient is larger than the bare one, by the electrons' coupling to vibrations and spins.", "at_the_fermi_level_per_ev_and_atom": 0.82}, "run_times": ["r²SCAN ground state and Kubo–Greenwood sums in our DFT code (102 atoms): 313 s on 16 vCPUs (AMD EPYC)."]}